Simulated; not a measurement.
{"formula": "NbW8", "space_group": "I4/mmm", "property": "electric field gradients and quadrupole couplings", "method": {"name": "r²SCAN", "program": "dft", "known_error": "In our tests on 74 crystals, 83 quadrupole couplings of various elements lay typically 10% from the measured ones, and within 25% four times in five, though small ones can be far off."}, "notes": ["The gradients are for atoms at rest. Vzz is the tensor's principal value of largest size. A coupling is the size of eQVzz/h, for the isotope's tabulated quadrupole moment Q (Stone, IAEA, INDC(NDS)-0833, 2021). A site's number counts its element's sites in the structure's order.", "Spin–orbit coupling is left out, which can move the gradients at and beside W. In our tests it moved some heavy elements' by next to nothing, and Bi's in Bi₂Se₃ by over half.", "We haven't compared a gradient at W1 and W2 with measurement, so the known error doesn't cover it."], "caution": "Some of these results are doubtful; see the notes after them.", "structure": {"cell": {"a": 9.547, "c": 3.181}, "sites": [["Nb", "2a", 0, 0, 0], ["W", "8h", 0.3314, 0.3314, 0], ["W", "8i", 0.3342, 0, 0]], "relaxed_in": "r²SCAN", "starting_structure": "a calculated one from the Open Quantum Materials Database"}, "values": {"sites": {"Nb": {"Vzz_1e21_V_per_m2": -1.54, "asymmetry": 0.0, "Vzz_axis": "along c", "isotope": "93Nb", "quadrupole_coupling_size_MHz": 11.9, "highest_NQR_line_MHz": 1.99}, "W1": {"Vzz_1e21_V_per_m2": 2.96, "asymmetry": 0.46}, "W2": {"Vzz_1e21_V_per_m2": -3.18, "asymmetry": 0.21}}}, "ground_state": {"method": "r²SCAN", "program": "dft", "energy_above_hull_meV_per_atom": 4, "magnetic_order": "none"}, "notes_on_the_results": {"notes": ["By Löwdin's projections, Nb's d orbitals hold 4.37 electrons, and dxy + dx²−y² − (dxz + dyz)/2 − dz² is −0.04, with z along the axis of Vzz. These counts move charge from anions to cations, so they compare only between sites with like neighbours, and to about 0.03 electron. A positive imbalance makes Vzz more positive, but uneven p orbitals, which aren't counted, often outweigh it.", "At W1 and W2, a coarser mesh of k-points may change the gradient by up to a quarter, or by 0.04 × 10²¹ V/m² where it is small."]}, "run_times": {"this_property": ["r²SCAN single point with electric field gradients (9 atoms, 2,592 k-points): 9 s on 16 vCPUs (AMD EPYC).", "r²SCAN single point with electric field gradients (9 atoms, 1,280 k-points): 17 s on 4 vCPUs (AMD EPYC).", "r²SCAN single point (9 atoms, 648 k-points): 17 s on 4 vCPUs (AMD EPYC).", "Together these used 4.7 vCPU-minutes."]}}